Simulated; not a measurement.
{"formula": "Sc2Ni5AlB2", "space_group": "P4/mbm", "property": "orbital make-up of the electronic states", "method": {"name": "r²SCAN, with Löwdin's projections of the states", "program": "our DFT code", "known_error": "In our tests on 61 crystals, our DFT code and VASP agreed within 0.05 eV on a centre and 1 point on a share nine times in ten, but another choice of orbitals often changes a share by 10 to 60% of itself, and typically moves a centre by 0.1 eV, or by 0.3 for an early metal's d and 0.7 for a metal's p."}, "notes": ["Our DFT code projects the states on free atoms' orbitals, made orthogonal by Löwdin's method, and our own script averages over energy, so counts and shares are approximate.", "A shell's centre is the mean energy of the middle 80% of its filled states, over all its element's atoms, and its marks are the means around their 10% and 90% points. Its count includes its share of the bonds, so a formally empty shell has one too.", "Energies are from the Fermi level, and states are counted down to −12 eV, or −17 for Sc 3d, Al 3p and B 2p. A shell may have gaps between its marks, so its centre is a mean and needn't be a level. Weight in a distant band can pull a mark far out, and the centre too.", "Densities of states are of both spins, and are converged to about 5%, except beside narrow peaks and in dips. Those at the Fermi level are averaged over about 0.1 eV, so beside a steep edge they take in its tail.", "The rest of the states lies in shells that aren't named, such as most elements' outer s, or in no orbital, as between the atoms. Most metals' empty p shells aren't projected on, so their neighbours' counts and shares take in part of that weight.", "The d shell of Sc is wide enough to take in part of the neighbours' states, so its weight in the filled states and at the Fermi level can be too high."], "values": {"filled_shells": {"Sc 3d": {"electrons_per_atom": 1.9, "centre_eV": -2.88, "lower_mark_eV": -6.4, "upper_mark_eV": -0.5}, "Ni 3d": {"electrons_per_atom": 8.8, "centre_eV": -2.68, "lower_mark_eV": -4.4, "upper_mark_eV": -1.4}, "Al 3p": {"electrons_per_atom": 2.6, "centre_eV": -3.62, "lower_mark_eV": -6.9, "upper_mark_eV": -1.1}, "B 2p": {"electrons_per_atom": 2.8, "centre_eV": -4.41, "lower_mark_eV": -6.8, "upper_mark_eV": -1.3}}, "states_at_the_fermi_level_per_eV_per_atom": 0.7, "mean_states_per_eV_per_atom_in_ranges_from_the_fermi_level": {"−1.5 to 0 eV": 0.46, "−0.3 to 0 eV": 0.6, "0 to 0.3 eV": 0.63, "0 to 1.5 eV": 0.56}, "shares_at_the_fermi_level_percent": {"Ni 3d": 47, "Sc 3d": 17, "B 2p": 12, "Al 3p": 4, "the rest": 21}, "states_at_the_fermi_level_per_eV_per_atom_of_its_element": {"Sc 3d": 0.61, "Ni 3d": 0.65, "Al 3p": 0.25, "B 2p": 0.4}}, "structure": {"cell": {"a": 8.722, "c": 3.029}, "sites": [["Sc", "4g", 0.1784, 0.6784, 0], ["Ni", "2c", 0, 0.5, 0.5], ["Ni", "8j", 0.0675, 0.2254, 0.5], ["Al", "2a", 0, 0, 0], ["B", "4g", 0.3825, 0.8825, 0]], "relaxed_in": "r²SCAN", "starting_structure": "a calculated one from the Alexandria database"}, "ground_state": {"method": "r²SCAN", "program": "our DFT code", "energy_above_hull_meV_per_atom": 52, "magnetic_order": "none"}, "notes_on_the_results": {"notes": ["Within 1.5 eV of the Fermi level the density of states, per eV and atom and averaged over about 0.1 eV, is highest (0.78) at +0.90 eV. It stays above half of that from −0.62 to +1.13 eV. Within 1.5 eV of the Fermi level it is lowest (0.17) at +1.35 eV."]}, "run_times": {"this_property": ["Our DFT code, r²SCAN single point with density of states (20 atoms, 192 k-points, 1,408-point k-mesh for the density of states): 60 s on 16 vCPUs (Intel Xeon)."]}}